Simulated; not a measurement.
{"formula": "BaRh2Sn3", "space_group": "Cmcm", "property": "orbital make-up of the electronic states", "method": {"name": "r²SCAN, with Löwdin's projections of the states", "program": "our DFT code", "known_error": "In our tests on 61 crystals, our DFT code and VASP agreed within 0.05 eV on a centre and 1 point on a share nine times in ten, but another choice of orbitals often changes a share by 10 to 60% of itself, and typically moves a centre by 0.1 eV, or by 0.3 for an early metal's d and 0.7 for a metal's p."}, "notes": ["Our DFT code projects the states on free atoms' orbitals, made orthogonal by Löwdin's method, and our own script averages over energy, so counts and shares are approximate.", "A shell's centre is the mean energy of the middle 80% of its filled states, over all its element's atoms, and its marks are the means around their 10% and 90% points. Its count includes its share of the bonds, so a formally empty shell has one too.", "Energies are from the Fermi level, and states are counted down to −12 eV, or −17 for Ba 5p, Sn 5s and Sn 5p. A shell may have gaps between its marks, so its centre is a mean and needn't be a level. Weight in a distant band can pull a mark far out, and the centre too.", "Densities of states are of both spins, and are converged to about 5%, except beside narrow peaks and in dips. Those at the Fermi level are averaged over about 0.1 eV, so beside a steep edge they take in its tail.", "The rest of the states lies in shells that aren't named, such as most elements' outer s, or in no orbital, as between the atoms. Most metals' empty p shells aren't projected on, so their neighbours' counts and shares take in part of that weight.", "The empty d shell of Ba is projected on for the shares, and not for the counts.", "The d shell of Ba is wide enough to take in part of the neighbours' states, so its weight at the Fermi level can be too high.", "These states are calculated without spin–orbit coupling, which would split Ba 5p and Sn 5p."], "structure": {"cell": {"a": 11.472, "b": 8.405, "c": 5.851}, "sites": [["Ba", "4c", 0, 0.1516, 0.25], ["Rh", "8e", 0.3106, 0, 0], ["Sn", "4c", 0, 0.5669, 0.25], ["Sn", "8g", 0.1952, 0.7896, 0.25]], "relaxed_in": "r²SCAN", "starting_structure": "a calculated one from the Alexandria database"}, "values": {"filled_shells": {"Ba 5p": {"electrons_per_atom": 6.0, "centre_eV": -14.16, "lower_mark_eV": -14.5, "upper_mark_eV": -13.6}, "Rh 4d": {"electrons_per_atom": 8.5, "centre_eV": -2.64, "lower_mark_eV": -4.6, "upper_mark_eV": -1.1}, "Sn 5s": {"electrons_per_atom": 1.4, "centre_eV": -8.09, "lower_mark_eV": -10.1, "upper_mark_eV": -3.8}, "Sn 5p": {"electrons_per_atom": 2.8, "centre_eV": -3.42, "lower_mark_eV": -7.4, "upper_mark_eV": -0.8}}, "states_at_the_fermi_level_per_eV_per_atom": 0.38, "mean_states_per_eV_per_atom_in_ranges_from_the_fermi_level": {"−1.5 to 0 eV": 0.56, "−0.3 to 0 eV": 0.45, "0 to 0.3 eV": 0.51, "0 to 1.5 eV": 0.51}, "shares_at_the_fermi_level_percent": {"Rh 4d": 38, "Sn 5p": 36, "Ba 5d": 16, "Sn 5s": 5, "the rest": 5}, "states_at_the_fermi_level_per_eV_per_atom_of_its_element": {"Ba 5d": 0.35, "Rh 4d": 0.43, "Sn 5s": 0.038, "Sn 5p": 0.27}}, "ground_state": {"method": "r²SCAN", "program": "our DFT code", "energy_above_hull_meV_per_atom": 57, "magnetic_order": "none"}, "notes_on_the_results": {"notes": ["Within 1.5 eV of the Fermi level the density of states, per eV and atom and averaged over about 0.1 eV, is highest (0.84) at −1.40 eV. Within 1.5 eV of the Fermi level it is lowest (0.29) at +0.85 eV."]}, "run_times": {"this_property": ["Our DFT code, r²SCAN single point with density of states, 2 runs (12 atoms, 6×6×6 k-mesh, 1,100-point k-mesh for the density of states): 38 to 43 s each on 16 vCPUs (AMD EPYC).", "Of these, the runs added for the analysis of the shells (methods run: r²SCAN) used 11 vCPU-minutes.", "Of these, the runs added for the analysis of the Fermi level (methods run: r²SCAN) used 10 vCPU-minutes.", "A calculation may also rest on runs that weren't added for it."]}}